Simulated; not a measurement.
{"formula": "Rb2CuCl4·2H2O", "space_group": "P4_2/mnm", "property": "Bader charges", "method": {"name": "r²SCAN+U (U = 3 eV on Cu), with Bader's analysis of the density", "program": "our DFT code", "known_error": "In our tests on over 100 crystals, our DFT code's and VASP's mean charges of an element differed by 0.01 e in the median, and by about 0.3 e at most, in perchlorates, where our DFT code's match a calculation with all the electrons."}, "notes": ["Sites are numbered by element in the order of the structure's list, and are given only where an element's atoms differ by 0.05 e or more.", "A Bader charge is not an oxidation state: in a salt it's usually smaller, and in an alloy it also counts how the atoms share the space.", "Our own script averages the atoms' charges, and gives any maximum of the density on a bond between two like atoms of a non-metal or metalloid to those atoms.", "The remaining notes are on the crystal's structure and ground state.", "In our tests on five chlorides and bromides, the gap in r²SCAN with a U was up to 1.5 eV too narrow.", "r²SCAN+U can choose the wrong magnetic order, or give one to a crystal that really has none."], "caution": "The crystal's structure or ground state is in some doubt; see the notes after the results.", "values": {"mean_charges_e": {"Rb": 0.87, "Cu": 1.18, "O": -1.24, "H": 0.62, "Cl": -0.73}, "charges_of_unlike_sites_e": {"Cl1": -0.68, "Cl2": -0.79}, "mean_basin_volumes_Å3": {"Rb": 26.7, "Cu": 10.9, "O": 17.4, "H": 1.9, "Cl": 31.5}}, "structure": {"cell": {"a": 7.612, "c": 8.028}, "sites": [["Rb", "4d", 0, 0.5, 0.25], ["Cu", "2a", 0, 0, 0], ["O", "4e", 0, 0, 0.2445], ["H", "8j", 0.0738, 0.0738, 0.3165], ["Cl", "4f", 0.2104, 0.2104, 0], ["Cl", "4g", 0.2828, 0.7172, 0]], "relaxed_in": "r²SCAN+U (U = 3 eV on Cu)", "starting_structure": "a measured one from the Crystallography Open Database"}, "ground_state": {"method": "r²SCAN+U", "program": "our DFT code", "energy_above_hull_meV_per_atom": 1, "magnetic_order": "ferromagnetic", "kind_of_order_is_decided_in_this_method": false}, "notes_on_the_results": {"notes": ["The remaining notes are on the crystal's structure and ground state.", "The magnetic order is undecided, since the lowest states are too close to rank with confidence.", "The gap depends on the order: in r²SCAN+U and on the same k-points, another state, with opposed spins and no net moment, has a gap that is 0.11 eV wider."]}, "run_times": {"this_property": ["Our DFT code, r²SCAN+U single point with Bader charges (26 atoms, 96 k-points, spin-polarised): 33 s on 16 vCPUs (AMD EPYC)."]}}